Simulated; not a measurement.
{"formula": "Ba2PdAuP2", "space_group": "P-6m2", "property": "plasma frequency and Fermi velocity", "method": {"name": "r²SCAN+rVV10", "program": "The DFT code and BoltzTraP2 26.3.1", "known_error": "In our tests on 28 metals, its plasma frequencies missed the measured ones by 13% in the median and were mostly too high, most of all in the magnets Fe and FeSn, at 1.7 and 2.6 times the measured."}, "notes": ["BoltzTraP2 interpolated the bands from 288 irreducible k-points. The sums over the Fermi surface are at 300 K, without spin–orbit coupling. The plasma frequency is Drude's, unscreened. All electrons are taken to have one mean free path λ, which isn't calculated. Correlations that make electrons heavier are left out."], "structure": {"cell": {"a": 4.291, "c": 9.301}, "sites": [["Ba", "2g", 0, 0, 0.2412], ["Pd", "1c", "1/3", "2/3", 0], ["Au", "1f", "2/3", "1/3", 0.5], ["P", "1d", "1/3", "2/3", 0.5], ["P", "1e", "2/3", "1/3", 0]], "relaxed_in": "r²SCAN+rVV10", "starting_structure": "a calculated one from the Open Quantum Materials Database"}, "values": {"plasma_frequency_eV": 3.45, "rms_fermi_velocity_1e5_m_per_s": 7.45, "resistivity_times_mean_free_path_1e-16_ohm_m2": 31.3, "lowest_plasma_frequency_eV": 0.25, "highest_plasma_frequency_eV": 4.22, "resistivity_times_mean_free_path_along_best_axis_1e-16_ohm_m2": 20.9, "resistivity_times_mean_free_path_along_worst_axis_1e-16_ohm_m2": null}, "ground_state": {"method": "r²SCAN+rVV10", "program": "dft", "energy_above_hull_meV_per_atom": 11, "magnetic_order": "none"}, "notes_on_the_results": {"notes": ["The plasma frequency is 4.22 eV in the ab plane and 0.25 along c, with a root mean square of 3.45. On their own k-mesh, these sums have 0.20 states per eV and atom at the Fermi level.", "The resistivity times λ is 20.9 × 10⁻¹⁶ Ω m² in the ab plane and 5600 along c, with a harmonic mean of 31.3. A product of over 999 isn't given as a value, since it is only rough, and the k-mesh's noise can make it far too low."]}, "run_times": {"this_property": ["r²SCAN+rVV10 single point with band energies, 2 runs (6 atoms, 405 k-points): 13 s (bands at 48 k-points) and 21 s (bands at 108 k-points) on 4 vCPUs (AMD EPYC).", "r²SCAN+rVV10 single point with band energies, 3 runs (6 atoms, 405 k-points): from 9 s (bands at 288 k-points) to 12 s (bands at 320 k-points) on 16 vCPUs (AMD EPYC), summing to 32 s.", "BoltzTraP2, band interpolation and Boltzmann transport, 3 runs (6 atoms): from 6 s (4 bands, 48 irreducible k-points) to 7 s (5 bands, 288 irreducible k-points) on 4 vCPUs (AMD EPYC), summing to 19 s.", "Together these used 12 vCPU-minutes."]}}